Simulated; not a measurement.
{"formula": "VMoPt2", "space_group": "Cmmm", "property": "Bader charges", "method": {"name": "r²SCAN, with Bader's analysis of the density", "program": "our DFT code", "known_error": "In our tests on over 100 crystals, our DFT code's and VASP's mean charges of an element differed by 0.01 e in the median, and by about 0.3 e at most, in perchlorates, where our DFT code's match a calculation with all the electrons."}, "notes": ["A Bader charge is not an oxidation state: in a salt it's usually smaller, and in an alloy it also counts how the atoms share the space.", "Our own script averages the atoms' charges, and gives any maximum of the density on a bond between two like atoms of a non-metal or metalloid to those atoms.", "Electrons between the atoms, as in an electride, count as an atom's unless the density has a maximum there.", "The values leave out spin–orbit coupling.", "The remaining notes are on the crystal's structure and ground state.", "r²SCAN can give a metal moments that are too large, or that the real one lacks, and can choose the wrong order."], "values": {"mean_charges_e": {"V": 1.13, "Mo": 0.75, "Pt": -0.94}, "mean_basin_volumes_Å3": {"V": 9.9, "Mo": 13.4, "Pt": 17.9}}, "structure": {"cell": {"a": 5.407, "b": 8.049, "c": 2.711}, "sites": [["V", "2a", 0, 0, 0], ["Mo", "2b", 0.5, 0, 0], ["Pt", "4f", 0.25, 0.25, 0.5]], "relaxed_in": "r²SCAN", "starting_structure": "a calculated one from the Alexandria database"}, "ground_state": {"method": "r²SCAN", "program": "our DFT code", "energy_above_hull_meV_per_atom": 46, "magnetic_order": "antiferromagnetic"}, "run_times": {"this_property": ["Our DFT code, r²SCAN single point with Bader charges (8 atoms, 9×9×9 k-mesh, spin-polarised): 13 s on 16 vCPUs (AMD EPYC)."]}}